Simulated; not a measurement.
{"formula": "CsK4GaO4", "space_group": "Pbca", "property": "spin–orbit splittings at the band edges", "method": {"name": "r²SCAN with spin–orbit coupling", "program": "dft", "known_error": "In our tests on 11 semiconductors with no atom heavier than tellurium, r²SCAN's split-off energies were typically 5% under the measured ones (in Carrier and Wei, arXiv:cond-mat/0403409), while its gaps are usually too narrow, and its spin splittings have had only one test against measurement (Sakano et al., arXiv:1205.3005)."}, "notes": ["The bands, and so the gap, were made self-consistent with spin–orbit coupling, with no atom moved.", "The crystal has an inversion, which with time reversal keeps every level twofold, so no band's spins are split.", "Coordinates of k are in the reciprocal axes of the conventional cell.", "The remaining notes are on the crystal's structure and ground state.", "The gap in r²SCAN is typically 20 to 30% too narrow, by our tests."], "values": {"r²SCAN_gap_without_the_coupling_eV": 2.97, "r²SCAN_gap_with_the_coupling_eV": 2.97, "valence_top_at": "near k = (0.42, 0, 0)", "conduction_bottom_at": "Γ", "valence_spin_splitting_meV": 0, "valence_spin_splitting_coefficient_α_eV_Å": 0, "conduction_spin_splitting_meV": 0, "conduction_spin_splitting_coefficient_α_eV_Å": 0}, "structure": {"cell": {"a": 6.643, "b": 20.917, "c": 11.476}, "sites": [["Cs", "8c", 0.0805, 0.0032, 0.1552], ["K", "8c", 0.0922, 0.7467, 0.5823], ["K", "8c", 0.0913, 0.6784, 0.3277], ["K", "8c", 0.0941, 0.1376, 0.7034], ["K", "8c", 0.0963, 0.0671, 0.4402], ["Ga", "8c", 0.1987, 0.1286, 0.9663], ["O", "8c", 0.084, 0.6212, 0.5397], ["O", "8c", 0.1826, 0.5564, 0.8958], ["O", "8c", 0.2202, 0.6357, 0.1236], ["O", "8c", 0.2201, 0.7029, 0.8831]], "relaxed_in": "r²SCAN", "starting_structure": "a calculated one from the Materials Project"}, "ground_state": {"method": "r²SCAN", "program": "dft", "energy_above_hull_meV_per_atom": 0, "magnetic_order": "none"}, "notes_on_the_results": {"notes": ["Without the coupling, neither edge is a threefold level that lies clear of the other bands, so no split-off energy is given."]}, "run_times": {"this_property": ["r²SCAN+SOC single point with band energies (80 atoms, 6 k-points, with a search for the band edges over many further k-points): 2.3 min on 16 vCPUs (AMD EPYC)."]}}